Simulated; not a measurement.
{"conductor": "HfN (rock salt)", "boundary": "Σ13 (320)[001] symmetric tilt boundary", "disorientation_deg": 22.6, "series": ["The resistance of grain boundaries in HfN (rock salt): symmetric tilt about [001]", "The resistance of the Σ13 (320)[001] symmetric tilt boundary in cubic conductors"], "method": "Landauer transmission at zero bias between two semi-infinite perfect crystals, from plane-wave PAW DFT in our DFT code, in r²SCAN, PBEsol, LAK (the meta-GGA of Lebeda, Aschebrock and Kümmel) and PBEsol+SOC (with spin–orbit coupling), all on one structure. The junction's potential comes from a slab of 154 atoms, with about 15 Å or more of each crystal, k-points that span 57 Å or more, Fermi–Dirac occupations at 300 K and no search for lower electronic states. Each crystal's potential comes from a bulk run of its own. The plane waves fade out smoothly around 510 eV in r²SCAN, 480 eV in PBEsol, 570 eV in LAK and 480 eV in PBEsol+SOC. The conductance per area, G, is averaged over the electrons' energies at 300 K, with the atoms at rest, and is summed over 281 inequivalent k-points in r²SCAN, which the program refined. With G₁ and G₂ the perfect crystals' ballistic conductances, the specific resistance is 1/G − (1/G₁ + 1/G₂)/2, a formula that takes the arriving electrons' directions to be randomised. 1 fΩ m² is 10⁻¹⁵ Ω m². In r²SCAN, PBEsol, LAK and PBEsol+SOC we left out the program's second self-consistent run, at 300 K and on refined k-points.", "structure_found_by": "The clean boundary is flat, ordered and at 0 K. 567 trials on interatomic potentials, ranked by the learned potential PET-MAD, proposed its forms, at the crystal's own composition. r²SCAN relaxed the best in a periodic bicrystal, whose boundaries are about 12 Å apart, and this is the lowest that ended soundly, or the simplest that ties with it. It was then set between two perfect crystals at r²SCAN's lattice, which were held at the offset of that bicrystal's grains, and r²SCAN relaxed the 19 Å between them again, in a slab with about 7 Å or more of each.", "tests": "On 15 ordered grain boundaries in 11 conductors, 25 Å of each crystal in the slab changed the resistance by at most 0.5%. Relaxing a region about 10 Å thicker around each of those boundaries changed its resistance by at most 2%. As a second code, SIESTA with TBtrans repeated 200 of our smaller ordered boundaries in PBEsol, on the same structures and by the same formula. Of those, 95 had a guest, and 183 were drawn at random. It gave no result on 2 more. Our DFT code's whole resistance differed from SIESTA's by a median 1.3%, and by at most 20%.", "lab_check": "We found no usable measurement of the resistance of a boundary or fault in such a compound. On elemental metals' clean boundaries this method missed its lab check, as in earlier studies, since real polycrystals resisted up to several times as much.", "doubts": ["Some of these results are doubtful; see the notes after them."], "results": {"r²SCAN": {"specific_resistance_fOhm_m2": 1.02, "conductance_per_fOhm_m2": 0.5266, "perfect_crystal's_ballistic_conductance_per_fOhm_m2": 1.14, "percent_of_channels_reflected": 53.9, "program's_estimate_of_the_k_sum's_error_in_the_conductance_percent": 0.8}, "PBEsol": {"specific_resistance_fOhm_m2": 0.985, "conductance_per_fOhm_m2": 0.539, "perfect_crystal's_ballistic_conductance_per_fOhm_m2": 1.15, "percent_of_channels_reflected": 53.1, "program's_estimate_of_the_k_sum's_error_in_the_conductance_percent": 0.8}, "LAK": {"specific_resistance_fOhm_m2": 1.02, "conductance_per_fOhm_m2": 0.5262, "perfect_crystal's_ballistic_conductance_per_fOhm_m2": 1.14, "percent_of_channels_reflected": 53.7, "program's_estimate_of_the_k_sum's_error_in_the_conductance_percent": 0.8}, "PBEsol+SOC": {"specific_resistance_fOhm_m2": 0.994, "conductance_per_fOhm_m2": 0.5292, "perfect_crystal's_ballistic_conductance_per_fOhm_m2": 1.12, "percent_of_channels_reflected": 52.6, "program's_estimate_of_the_k_sum's_error_in_the_conductance_percent": 0.8}}, "range_across_methods_as_percent_of_their_mean": 3.8, "resistivity_that_one_such_boundary_across_a_line_every_10_nm_would_add_uOhm_cm": {"r²SCAN": 10.2, "PBEsol": 9.85, "LAK": 10.2, "PBEsol+SOC": 9.94}, "copper_calculated_likewise": {"boundary": "Σ5 (210)[001] symmetric tilt boundary", "specific_resistance_fOhm_m2": {"r²SCAN": 0.142, "PBEsol": 0.14, "LAK": 0.146}, "this_boundary's_over_that": {"r²SCAN": 7.2, "PBEsol": 7.0, "LAK": 7.0}}, "the_boundary": {"about": "In r²SCAN, for the clean boundary in the periodic bicrystal. A bond joins unlike atoms within 2.83 Å. An atom is disturbed if its neighbours lie, as a root mean square, over a tenth of the shortest bond from their places in either grain.", "lattice_constants_A": [4.525, 4.525, 4.525], "energy_J_m2": 1.913, "excess_volume_A3_per_A2": 0.48, "repeat's_area_A2": 36.9, "the_boundary's_plane_is": "no mirror or glide plane", "disturbed_atoms_per_nm2": 46.0, "net_bonds_missing_per_nm2": 8.1, "shortest_distances_A": {"bicrystal": {"Hf–Hf": 2.85, "Hf–N": 2.1, "N–N": 2.85}, "bulk": {"Hf–Hf": 3.2, "Hf–N": 2.26, "N–N": 3.2}}}, "its_electrons": {"method": "r²SCAN", "percent_reflected_at_0.15_eV_below_the_Fermi_level_at_it_and_0.15_eV_above": [54, 54, 52], "least_and_most_Bader_charge_e": {"between_the_crystals": {"N": [-2.03, -1.87], "Hf": [1.68, 2.17]}, "in_the_lower_crystal": {"N": -2.02, "Hf": 2.03}}}, "structure": {"repeat_in_the_plane_A": [[4.5253, 0.0, 0.0], [-2.2627, 8.1582, 0.0]], "lower_crystal": {"fills_the_heights_below_A": 3.084, "vectors_A": [[-4.5253, 0.0, 0.0], [-2.2627, -8.1582, 0.0], [0.0, 3.1378, 0.6276]], "atoms_A": [["Hf", 1.131, 4.131, 5.909], ["N", 3.394, 3.504, 9.046]]}, "atoms_between_A": [["N", -1.131, 7.885, 3.388], ["Hf", 1.131, 7.893, 3.413], ["N", 1.131, 2.866, 4.009], ["Hf", 3.394, 2.877, 4.027], ["N", 1.131, 6.025, 4.657], ["Hf", -1.131, 6.031, 4.663], ["N", 3.394, 0.991, 5.289], ["Hf", 1.131, 0.988, 5.274], ["N", -1.131, 4.134, 5.879], ["Hf", 1.131, 4.128, 5.861], ["Hf", 1.131, 7.259, 6.571], ["N", -1.131, 7.304, 6.565], ["N", 1.131, 2.209, 7.138], ["Hf", 3.394, 2.251, 7.154], ["Hf", -1.131, 5.39, 7.735], ["N", 1.131, 5.443, 7.8], ["N", 3.394, 0.358, 8.484], ["Hf", 1.131, 0.364, 8.521], ["Hf", 1.131, 3.551, 8.91], ["N", 3.394, 3.462, 8.983], ["N", -1.131, 6.759, 9.779], ["Hf", 1.131, 6.778, 9.99], ["N", 1.131, 1.681, 10.342], ["Hf", 3.394, 1.687, 10.367], ["N", 1.131, 4.765, 10.691], ["Hf", -1.131, 4.83, 10.685], ["N", 1.131, 8.083, 11.77], ["Hf", 1.131, 3.087, 12.08], ["N", 3.394, 3.023, 12.098], ["Hf", -1.131, 7.84, 12.264], ["Hf", -1.131, 4.75, 13.539], ["N", 1.131, 4.66, 13.535], ["Hf", 3.394, 1.476, 13.715], ["N", 1.131, 1.542, 13.783], ["N", -1.131, 6.639, 14.454], ["Hf", 1.131, 6.525, 14.563], ["N", 3.394, 3.31, 15.207], ["Hf", 1.131, 3.35, 15.252], ["Hf", 1.131, 0.249, 15.677], ["N", 3.394, 0.297, 15.774], ["N", 1.131, 5.3, 16.424], ["Hf", -1.131, 5.319, 16.458], ["Hf", 3.394, 2.132, 17.055], ["N", 1.131, 2.101, 17.068], ["N", -1.131, 7.193, 17.67], ["Hf", 1.131, 7.174, 17.68], ["N", 3.394, 4.027, 18.307], ["Hf", 1.131, 4.035, 18.335], ["N", 3.394, 0.889, 18.94], ["Hf", 1.131, 0.894, 18.927], ["N", 1.131, 5.934, 19.556], ["Hf", -1.131, 5.895, 19.578], ["N", 1.131, 2.768, 20.199], ["Hf", 3.394, 2.77, 20.196], ["N", -1.131, 7.789, 20.816], ["Hf", 1.131, 7.797, 20.813], ["N", -1.131, 4.646, 21.457], ["Hf", 1.131, 4.663, 21.42]], "upper_crystal": {"fills_the_heights_above_A": 21.761, "vectors_A": [[4.5253, 0.0, 0.0], [2.2627, 8.1582, 0.0], [0.0, -3.1378, 0.6276]], "atoms_A": [["Hf", 1.131, 4.027, 18.31], ["N", -1.131, 4.655, 21.447]]}}, "notes_on_the_results": {"doubts": ["In the transmission's longer slab r²SCAN leaves a force of 0.26 eV/Å on a relaxed atom."]}, "run_times": ["r²SCAN relaxation between two leads, in our DFT code (102 atoms): 22 s on one H100.", "r²SCAN transmission in our DFT code (154 atoms): 105 s on one H100.", "PBEsol transmission in our DFT code (154 atoms): 94 s on one H100.", "LAK transmission in our DFT code (154 atoms): 121 s on one H100.", "PBEsol+SOC transmission in our DFT code (154 atoms): 734 s on one H100."]}